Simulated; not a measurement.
{"formula": "UI2Cl", "space_group": "Cmcm", "property": "band gap", "method": {"name": "HSE06, without phonons or spin–orbit coupling", "program": "dft", "known_error": "We have no test on such magnets, and in our tests on four magnetic dioxides of actinides HSE06 missed the measured gap by 0.3 eV on average."}, "notes": ["HSE06 with spin–orbit coupling isn't set up here for magnets.", "Spin–orbit coupling, which is left out, splits a partly filled f shell, and may change this gap markedly.", "Coordinates of k are in the reciprocal axes of the conventional cell.", "The remaining notes are on the crystal's structure and ground state.", "A partly filled 5f shell has several states in r²SCAN, and a calculation can end in one that is up to 0.1 eV per atom above the lowest, with another gap and another ranking of the magnetic orders.", "The ground state's moments on uranium are the spins alone, without the orbital moments that spin–orbit coupling brings. The real moments on uranium, and their order, may be quite different, or they may vanish.", "r²SCAN puts the filled 5f levels of uranium too high and the empty ones too low, so the real gap may be much wider than r²SCAN's, as it was by 1.5 to 2 eV in our tests of three dioxides.", "The ground state's two gaps alone don't show whether spin–orbit coupling has inverted the bands.", "r²SCAN+rVV10 can choose the wrong magnetic order, or give one to a crystal that really has none."], "caution": "The crystal's structure or ground state is in some doubt; see the notes after the results.", "structure": {"cell": {"a": 4.184, "b": 13.682, "c": 9.779}, "sites": [["U", "4c", 0, 0.2384, 0.25], ["I", "8f", 0, 0.137, 0.562], ["Cl", "4c", 0, 0.6054, 0.25]], "relaxed_in": "r²SCAN+rVV10", "starting_structure": "a calculated one from the Alexandria database"}, "values": {"band_gap_eV": 1.73, "gap_type": "direct", "valence_top_at": "zone-boundary point k = (0, 1, 0)", "conduction_bottom_at": "zone-boundary point k = (0, 1, 0)", "least_direct_gap_eV": 1.73, "band_gap_with_spin_orbit_eV": null}, "ground_state": {"method": "r²SCAN+rVV10", "program": "dft", "energy_above_hull_meV_per_atom": 16, "band_gap_eV": 0.61, "band_gap_with_spin_orbit_eV": 0.91, "magnetic_order": "ferromagnetic", "kind_of_order_is_decided_in_this_method": false}, "notes_on_the_results": {"notes": ["Both edges belong to the majority spin.", "The valence bands are as high at Γ, to within 0.01 eV.", "The remaining notes are on the crystal's structure and ground state.", "The magnetic order is undecided, since the lowest states are too close to rank with confidence.", "The gap depends on the order: in r²SCAN+rVV10 and on the same k-points, another state, with opposed spins and no net moment, has a gap that is 0.11 eV wider."]}, "run_times": {"this_property": ["HSE06 single point with band energies, 2 runs (8 atoms, 45 k-points, bands at 5 k-points, spin-polarised): 2.5 to 3.4 min each on 16 vCPUs (AMD EPYC).", "PBEsol+U single point, 2 runs (8 atoms, 12 k-points, spin-polarised): 10 to 11 s each on 4 vCPUs (AMD EPYC).", "PBEsol+U search for the lowest filling of the orbitals (8 atoms, 12 k-points, spin-polarised, light settings): 8 s on 4 vCPUs (AMD EPYC).", "Together these used 97 vCPU-minutes."]}}